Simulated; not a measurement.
{"formula": "Ba2P2Se6", "space_group": "P2_1/c", "property": "point defect", "of": {"defect": "Se vacancy", "site": ["Se", "4e", 0.3257, 0.5175, 0.2571]}, "method": {"name": "HSE06 supercell at one k-point, with the atoms held where r²SCAN+rVV10 left them after a search in PBEsol, and corrected for its size", "program": "VASP 6.6.1, with our DFT code for the band gap and the permittivities, and pydefect 0.10.1 for the correction", "known_error": "Seven anion vacancies' levels were 0.5 eV from measured ones on average."}, "notes": ["The remaining notes are on the crystal's structure and ground state.", "The gap in r²SCAN+rVV10 is typically 20 to 30% too narrow, by our tests."], "caution": "Some of these results are doubtful; see the notes after them.", "values": {"host_band_gap_eV": 3.13, "stable_charges": [2, 1, 0], "transition_levels": [{"charges": "+2/+1", "above_valence_band_eV": 0.15, "below_conduction_band_eV": 2.98}, {"charges": "+1/0", "above_valence_band_eV": 0.34, "below_conduction_band_eV": 2.79}]}, "structure": {"cell": {"a": 7.045, "b": 7.857, "c": 12.437, "beta": 123.68}, "sites": [["Ba", "4e", 0.2099, 0.0921, 0.2499], ["P", "4e", 0.1049, 0.6117, 0.0598], ["Se", "4e", 0.1455, 0.2022, 0.9633], ["Se", "4e", 0.2839, 0.7063, 0.9734], ["Se", "4e", 0.3257, 0.5175, 0.2571]], "relaxed_in": "r²SCAN+rVV10", "starting_structure": "a measured one from the Crystallography Open Database"}, "ground_state": {"method": "r²SCAN+rVV10", "program": "our DFT code", "energy_above_hull_meV_per_atom": 0, "magnetic_order": "none"}, "notes_on_the_results": {"notes": ["Charges from +2 to −2 were calculated, in a supercell of 60 atoms whose images lie 10.6 Å apart. There, at one mean-value k-point, away from Γ, VASP relaxed eleven defect structures with PBEsol, and then, with r²SCAN+rVV10, the best at each charge that the defect held. A relaxation stops, often at its first step in the second functional, once it is predicted to gain under 4 meV more in the first or 8 meV in the second, and that gain is counted. One that runs out of steps may have up to 50 meV left. The size correction (after Kumagai and Oba) uses a static permittivity of 8.8 to 10.3 by axis. Of three sites it is on the one that is lowest at a charge of 0, by 0.05 and 0.09 eV in PBEsol. Its other charges were started only there, and on another site its levels may differ.", "VASP then ran HSE06 on three of the defect's structures and on the perfect cell, with the atoms held. Those are the states that were stable in r²SCAN or might become so, and the hybrid hasn't tested any other charge. The valence-band top is the perfect cell's highest level, moved by r²SCAN's step from its k-point to the true top, and the gap of 3.1 eV is HSE06's by our DFT code.", "As the Fermi level rises through the gap, the defect's charge goes from +2 to +1, then 0. (+2/+1) lies 0.15 eV above the valence-band top and 2.98 eV below the conduction-band bottom. (+1/0) lies 0.34 eV above the valence-band top and 2.79 eV below the conduction-band bottom. No negative state was found to be stable in the gap.", "Counting from the valence-band top, the study from r²SCAN+rVV10's energies, in the same gap, has (+2/+1) at 0.06 eV; (+1/0) at 0.40 eV.", "At a charge of 0, its nearest P (at first 2.18 Å away) moves about 0.3 Å inwards. At a charge of +1, with one unpaired electron and 75% of the atoms' spin on one P and two Se, its nearest P (at first 2.18 Å away) moves by under 0.05 Å on average. At a charge of +2, its nearest P (at first 2.18 Å away) moves about 0.9 Å outwards, and one P and one Se have formed a bond of 2.50 Å.", "That near the valence-band top, and at so high a charge, (+2/+1) may not lie in the gap at all, given the error of the correction for the cell's size.", "The charge +1 is stable by only 0.10 eV, which is within this method's error, so it may not be stable at all. HSE06 often makes so wide a gap too narrow, by a few tenths of an eV or, in the widest, by over 2 eV, so levels may lie further from one edge or both than is given, and one just inside the true gap may be missed.", "The remaining notes are on the crystal's structure and ground state.", "Learned potentials relaxed some other structures of this formula and put them higher, and DFT didn't calculate them, so one may still be lower."]}, "run_times": {"this_property": ["Our DFT code, r²SCAN single point, 2 runs (20 atoms): 11 s (24 k-points) and 58 s (72 k-points) on 4 vCPUs (Intel Xeon).", "Our DFT code, r²SCAN single point with band energies, 2 runs (20 atoms, 24 k-points): 19 s (bands at 65 k-points) and 27 s (bands at 55 k-points) on 16 vCPUs (AMD EPYC).", "Our DFT code, r²SCAN single point with band energies, 2 runs (20 atoms): 26 s (24 k-points, bands at 15 k-points) and 27 s (36 k-points, bands at 4 k-points) on 4 vCPUs.", "Our DFT code, HSE06 single point with band energies (20 atoms, 24 k-points, bands at 3 k-points): 3.5 min on 32 vCPUs (AMD EPYC).", "Our DFT code, r²SCAN DFPT Γ-point phonons, permittivity and Born charges with their ground state (20 atoms, 36 k-points, further k-points of its own for the field's response): 2.4 min on 16 vCPUs (AMD EPYC).", "pydefect, finite-size charge corrections, 11 runs: 2 to 3 s each on 4 vCPUs (AMD EPYC), summing to 27 s.", "Its runs, timed or not, include those on the perfect crystal, and the semilocal search for the defect's structures."]}}